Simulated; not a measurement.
{"formula": "SrO2", "space_group": "Pnma", "property": "relaxed structure and formation energy", "method": {"name": "r²SCAN", "program": "dft", "known_error": "On oxides and halides in our tests, it missed measured formation enthalpies by 0.07 eV per atom and volumes by 1% on average. Its competing phases and elements may have used any of our builds. Put on one zero, their energies agreed within 0.13 meV per atom in nine of ten, but about one magnetic run in fifty ended in another state."}, "notes": ["The hull is built from a list of measured and predicted phases of these elements, in the same method. Most of those were relaxed by a learned potential and then loosely by DFT, which in a few left the potential's cell as it was.", "A label such as O1 counts that element's sites, in the structure's order.", "The crystal's structure is within 0.1 Å of space group Immm.", "The formation energy is relative to fcc Sr (ferromagnetic in r²SCAN, unlike the real metal; the moments lower that metal by about 8 meV per Sr atom) and O₂ molecules.", "The gap in r²SCAN is typically 20 to 30% too narrow, by our tests."], "caution": "Some of these results are doubtful; see the notes after them.", "values": {"formation_energy_eV_per_atom": -2.075, "energy_above_hull_meV_per_atom": 23, "cohesive_energy_eV_per_atom": 4.57, "band_gap_eV": 2.74, "density_g_per_cm3": 4.36, "volume_Å3_per_atom": 15.19, "magnetic_order": "none", "dimensions_of_bonding": 3, "is_polar": false, "nearest_neighbours_Å": {"O–O": 1.5, "Sr–O": 2.54}, "neighbours": {"Sr": "8 O at 2.54 to 2.60 Å", "O1": "1 O at 1.50 Å and 4 Sr (1 at 2.54, 2 at 2.56 and 1 at 2.57 Å)", "O2": "1 O at 1.50 Å and 4 Sr (2 at 2.56, 1 at 2.57 and 1 at 2.60 Å)"}, "shortest_distances_of_other_pairs_Å": {"Sr–Sr": 3.88}, "lowest_mixture_of_other_formulas": [{"formula": "SrO", "space_group": "Fm-3m", "share_of_atoms": 0.667, "formation_energy_eV_per_atom": -2.976, "structure_is_from": "the Materials Project"}, {"formula": "O2", "space_group": "C2/m", "share_of_atoms": 0.333, "formation_energy_eV_per_atom": -0.028, "structure_is_from": "the Materials Project"}], "energy_above_that_mixture_meV_per_atom": -82}, "measured": ["Measured on SrO2 (tetragonal, I4/mmm): density 4.78 g/cm³ (298 K).", "Measured on SrO2 (tetragonal, I4/mmm): density 4.7 g/cm³.", "Measured on SrO2 (I4/mmm): formation enthalpy -153.6 kcal/mol, or -2.22 eV/atom (298 K).", "Measured on SrO2 (I4/mmm): formation enthalpy -153.6 kcal/mol (298 K).", "Measured on SrO2 (tetragonal, I4/mmm): formation enthalpy -153.2 kcal/mol (298 K).", "Measured on SrO2 (I4/mmm): volume 13.76 Å³/atom (diffraction)."], "structure": {"cell": {"a": 8.462, "b": 4.895, "c": 4.402}, "sites": [["Sr", "4c", 0.125, 0.25, 0.2428], ["O", "4c", 0.3706, 0.25, 0.5742], ["O", "4c", 0.3797, 0.25, 0.9137]], "relaxed_in": "r²SCAN", "before_relaxation": {"source": "a calculated one from the Alexandria database", "space_group": "Pnma", "cell": {"a": 8.392, "b": 4.947, "c": 5.155}, "sites": [["Sr", "4c", 0.1584, 0.25, 0.0121], ["O", "4c", 0.3618, 0.25, 0.3689], ["O", "4c", 0.3723, 0.25, 0.6624]]}}, "notes_on_the_results": {"notes": ["DFT reaches this structure both by itself and after a learned potential has taken the relaxation's first steps. No distortion of lower symmetry was looked for, except any that an order of spins or orbitals brings, so the crystal may be unstable against one.", "In a separate calculation of its elastic constants at 0 K, a strain lowered the structure's energy, so it came out mechanically unstable. These values are for it undistorted.", "The crystal's relaxation moved far from the starting structure.", "Through its 8 O, Sr shares edges with 12 Sr.", "The crystal lies 23 meV per atom above another structure of this formula, one from OQMD in space group C2/c. That structure has a formation energy of −2.097 eV per atom and 14.6 Å³ per atom, and is listed with 6 atoms in its primitive cell. On its own mesh of k-points, that structure's gap is 3.7 eV in r²SCAN.", "Another structure of this formula, a measured one (COD 1010114) in space group I4/mmm, lies 13 meV per atom below the crystal.", "No moments survive from a start with parallel spins.", "Whether the band gap is direct is left open, since the calculated cell is nearly 4 copies of a smaller one, whose bands it folds together."]}, "run_times": {"relaxation_and_ground_state": ["The learned potential PET-MAD, first guess at the structure, which DFT may not use (12 atoms): 10 s on 4 vCPUs (AMD EPYC).", "r²SCAN single point, 2 runs (12 atoms, 48 k-points, spin-polarised): 13 to 14 s each on 4 vCPUs (AMD EPYC).", "r²SCAN relaxation, 3 runs (12 atoms): from 10 s (36 k-points, 2 steps) to 26 s (36 k-points, 15 steps) on 4 vCPUs (AMD EPYC), summing to 55 s.", "r²SCAN relaxation (12 atoms, 216 k-points, 2 steps): 6 s on 16 vCPUs (AMD EPYC).", "r²SCAN single point with band energies, 3 runs (12 atoms, 48 k-points): from 9 s (bands at 6 k-points) to 23 s (bands at 84 k-points) on 4 vCPUs (AMD EPYC), summing to 44 s.", "Together these used 11 vCPU-minutes."]}}